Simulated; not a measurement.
{"formula": "Li2AgPaSe4", "space_group": "P2/m", "property": "Bader charges", "method": {"name": "r²SCAN, with Bader's analysis of the density", "program": "our DFT code", "known_error": "In our tests on over 100 crystals, our DFT code's and VASP's mean charges of an element differed by 0.01 e in the median, and by about 0.3 e at most, in perchlorates, where our DFT code's match a calculation with all the electrons."}, "notes": ["Sites are numbered by element in the order of the structure's list, and are given only where an element's atoms differ by 0.05 e or more.", "A Bader charge is not an oxidation state: in a salt it's usually smaller, and in an alloy it also counts how the atoms share the space.", "Our own script averages the atoms' charges, and gives any maximum of the density on a bond between two like atoms of a non-metal or metalloid to those atoms.", "The values leave out spin–orbit coupling.", "The remaining notes are on the crystal's structure and ground state.", "Few compounds of Pa have been made, so a missing competing phase is likelier than usual.", "The ground state's two gaps alone don't show whether spin–orbit coupling has inverted the bands.", "r²SCAN puts Cu's and Ag's filled d levels too high, so such a compound's gap is typically 0.6 to 1.1 eV too narrow, and can close.", "With spin–orbit coupling a gap in r²SCAN is usually too narrow, unless the bands are inverted, so it needn't be nearer the real one than the gap without."], "values": {"mean_charges_e": {"Li": 0.9, "Ag": 0.4, "Pa": 2.17, "Se": -1.1}, "charges_of_unlike_sites_e": {"Se1": -1.06, "Se2": -1.13}, "mean_basin_volumes_Å3": {"Li": 4.0, "Ag": 19.2, "Pa": 19.9, "Se": 33.0}}, "structure": {"cell": {"a": 6.654, "b": 4.139, "c": 6.836, "beta": 107.91}, "sites": [["Li", "1a", 0, 0, 0], ["Li", "1e", 0.5, 0.5, 0], ["Ag", "1f", 0, 0.5, 0.5], ["Pa", "1g", 0.5, 0, 0.5], ["Se", "2m", 0.2586, 0, 0.7534], ["Se", "2n", 0.2606, 0.5, 0.2493]], "relaxed_in": "r²SCAN", "starting_structure": "a calculated one from the Alexandria database"}, "ground_state": {"method": "r²SCAN", "program": "our DFT code", "energy_above_hull_meV_per_atom": 35, "magnetic_order": "none"}, "run_times": {"this_property": ["Our DFT code, r²SCAN single point with Bader charges (8 atoms, 224 k-points): 33 s on 4 vCPUs (Intel Xeon)."]}}